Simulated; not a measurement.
{"formula": "Nb12Pd3In", "space_group": "Pmmm", "property": "electric field gradients and quadrupole couplings", "method": {"name": "r²SCAN", "program": "our DFT code", "known_error": "In our tests on 74 crystals, 83 quadrupole couplings of various elements lay typically 10% from the measured ones, and within 25% four times in five, though small ones can be far off."}, "notes": ["The gradients are for atoms at rest. Vzz is the tensor's principal value of largest size. A coupling is the size of eQVzz/h, for the isotope's tabulated quadrupole moment Q (Stone, IAEA, INDC(NDS)-0833, 2021). A site's number counts its element's sites in the structure's order.", "Spin–orbit coupling is left out, which can move the gradients at and beside In. In our tests it moved some heavy elements' by next to nothing, and Bi's in Bi₂Se₃ by over half."], "caution": "Some of these results are doubtful; see the notes after them.", "structure": {"cell": {"a": 5.193, "b": 5.197, "c": 10.463}, "sites": [["Nb", "2i", 0.2487, 0, 0], ["Nb", "2j", 0.2415, 0, 0.5], ["Nb", "2r", 0, 0.5, 0.1198], ["Nb", "2r", 0, 0.5, 0.3658], ["Nb", "4v", 0.5, 0.247, 0.2479], ["Pd", "1f", 0.5, 0.5, 0], ["Pd", "2q", 0, 0, 0.246], ["In", "1h", 0.5, 0.5, 0.5]], "relaxed_in": "r²SCAN", "starting_structure": "a calculated one, made by putting other elements into a structure from the Materials Project or the Crystallography Open Database and relaxing it with the learned potential PET-OMat"}, "values": {"sites": {"Nb1": {"Vzz_1e21_V_per_m2": 7.33, "asymmetry": 0.04, "isotope": "93Nb", "quadrupole_coupling_size_MHz": 56.7, "highest_NQR_line_MHz": 9.45}, "Nb2": {"Vzz_1e21_V_per_m2": 11.0, "asymmetry": 0.31, "isotope": "93Nb", "quadrupole_coupling_size_MHz": 84.9, "highest_NQR_line_MHz": 14.0}, "Nb3": {"Vzz_1e21_V_per_m2": 12.1, "asymmetry": 0.19, "isotope": "93Nb", "quadrupole_coupling_size_MHz": 93.5, "highest_NQR_line_MHz": 15.5}, "Nb4": {"Vzz_1e21_V_per_m2": 3.84, "asymmetry": 0.7, "isotope": "93Nb", "quadrupole_coupling_size_MHz": 29.7, "highest_NQR_line_MHz": 4.75}, "Nb5": {"Vzz_1e21_V_per_m2": 8.35, "asymmetry": 0.33, "isotope": "93Nb", "quadrupole_coupling_size_MHz": 64.6, "highest_NQR_line_MHz": 10.7}, "Pd1": {"Vzz_1e21_V_per_m2": 0.13, "asymmetry": 0.78, "isotope": "105Pd", "quadrupole_coupling_size_MHz": 2.1, "highest_NQR_line_MHz": 0.577}, "Pd2": {"Vzz_1e21_V_per_m2": -0.5, "asymmetry": 0.02, "isotope": "105Pd", "quadrupole_coupling_size_MHz": 8.01, "highest_NQR_line_MHz": 2.4}, "In": {"Vzz_1e21_V_per_m2": 0.74, "asymmetry": 0.78, "Vzz_axis": "along a", "isotope": "115In", "quadrupole_coupling_size_MHz": 13.8, "highest_NQR_line_MHz": 2.18}}}, "ground_state": {"method": "r²SCAN", "program": "our DFT code", "energy_above_hull_meV_per_atom": 50, "magnetic_order": "none"}, "notes_on_the_results": {"notes": ["At In, a coarser mesh of k-points changes the gradient by 5%.", "By Löwdin's projections, In's p orbital along the axis of Vzz holds 0.85 electrons, and the two across it 0.85 each on average. These counts move charge from anions to cations, so they compare only between sites with like neighbours, and to about 0.03 electron. In our tests an imbalance of under 0.2 electron followed the gradient poorly.", "The gradient at Pd1 and Pd2 is what is left of large parts that cancel. In our repeats of gradients over 0.3 × 10²¹ V/m² that passed our other checks, our DFT code's and VASP's sizes differed by over a quarter at 3 of 36 sites of Pd and 12 of 55 of Pt.", "At Nb1, Nb2, Nb3, Nb4, Nb5, Pd1 and Pd2, a coarser mesh of k-points may change the gradient by up to a quarter, or by 0.04 × 10²¹ V/m² where it is small."]}, "run_times": {"this_property": ["Our DFT code, r²SCAN single point with electric field gradients, 2 runs (16 atoms): 8 s (294 k-points) and 35 s (648 k-points) on 16 vCPUs.", "Our DFT code, r²SCAN single point (16 atoms, 294 k-points): 36 s on 16 vCPUs (Intel Xeon).", "Together these used 21 vCPU-minutes."]}}